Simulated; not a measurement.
{"formula": "Cs2PbSe2S", "space_group": "C2/m", "property": "Bader charges", "method": {"name": "r²SCAN+rVV10, with Bader's analysis of the density", "program": "our DFT code", "known_error": "In our tests on over 100 crystals, our DFT code's and VASP's mean charges of an element differed by 0.01 e in the median, and by about 0.3 e at most, in perchlorates, where our DFT code's match a calculation with all the electrons."}, "notes": ["A Bader charge is not an oxidation state: in a salt it's usually smaller, and in an alloy it also counts how the atoms share the space.", "Our own script averages the atoms' charges, and gives any maximum of the density on a bond between two like atoms of a non-metal or metalloid to those atoms.", "The values leave out spin–orbit coupling."], "caution": "The crystal's structure or ground state is in some doubt; see the notes after the results.", "structure": {"cell": {"a": 14.718, "b": 7.408, "c": 10.595, "beta": 125.8}, "sites": [["Cs", "4i", 0.0836, 0, 0.354], ["Cs", "4i", 0.295, 0, 0.1719], ["Pb", "4i", 0.3784, 0, 0.806], ["Se", "4i", 0.1885, 0, 0.7623], ["Se", "4i", 0.3939, 0, 0.578], ["S", "4g", 0, 0.2445, 0]], "relaxed_in": "r²SCAN+rVV10", "starting_structure": "a calculated one from the Open Quantum Materials Database"}, "values": {"mean_charges_e": {"Cs": 0.81, "Pb": 1.03, "Se": -0.88, "S": -0.89}, "mean_basin_volumes_Å3": {"Cs": 40.5, "Pb": 25.1, "Se": 45.5, "S": 36.7}}, "ground_state": {"method": "r²SCAN+rVV10", "program": "our DFT code", "energy_above_hull_meV_per_atom": 67, "magnetic_order": "none"}, "notes_on_the_results": {"notes": ["The remaining notes are on the crystal's structure and ground state.", "Spin–orbit coupling narrows the gap in r²SCAN+rVV10 little, if at all. In our tests on such compounds of Pb, Bi or Po, that gap was typically 20 to 30% narrower than HSE06's, which may itself be too wide."]}, "run_times": {"this_property": ["Our DFT code, r²SCAN+rVV10 single point with Bader charges (12 atoms, 96 k-points): 15 s on 16 vCPUs (Intel Xeon)."]}}